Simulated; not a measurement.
{"formula": "MgCuSi", "space_group": "C2/m", "property": "optical response and colour of a metal", "method": {"name": "r²SCAN", "program": "dft", "known_error": "In our tests on 21 metals, its reflectance near 633 nm missed the measured one by 4 percentage points in the median, but by 19 to 28 in copper, TiN and AuAl₂, and in an earlier test by 38 in VN."}, "notes": ["The spectrum is that of independent particles, without local fields or spin–orbit coupling. The free electrons' damping isn't calculated, but taken as 0.1 eV. The transitions between bands are smeared by 0.1 eV, and their lifetimes, which would smooth peaks and dips, are left out.", "A reflectance is a flat surface's at normal incidence, and the colour is that of its mirror reflection in daylight. They and ε are means over polarisations. The film is free-standing and has that mean ε, and the sunlight is AM1.5G. The sphere is far smaller than the wavelength, and a value for a range is a mean over photon energy. The dip is the lowest clear local minimum from 390 to 750 nm, and its place is only rough.", "r²SCAN puts the filled d bands of Cu too high, so any transitions from them begin too low, in a true metal by some tenths of an eV.", "The lowest plasmon is taken as the first energy at which ε₁ rises through zero with an ε₂ under 2, or under 5 if that zero is sharp. The strongest peak of energy loss can lie far higher. Over 8 eV ε₁ often grazes zero, so the plasmon can be many eV wide, and another zero could have counted. Its energy hasn't been tested against measurement."], "caution": "The crystal's structure or ground state is in some doubt; see the notes after the results.", "values": {"unscreened_plasma_energy_of_free_electrons_eV": 5.68, "least_unscreened_plasma_energy_over_polarisations_eV": 5.0, "polarisation_of_plasmon_and_onset": "in the direction in which the crystal conducts best", "lowest_plasmon_eV": 15.94, "interband_onset_eV": null, "reflectance_percent": {"450 nm": 54, "550 nm": 53, "633 nm": 52, "650 nm": 53}, "permittivity_at_633_nm": {"ε1": 1.9, "ε2": 21}, "dip_in_reflectance": {"wavelength_nm": 520, "reflectance_percent": 52}, "interband_ε2": {"0.5 eV": 20, "0.75 eV": 19, "1 eV": 22, "1.25 eV": 22, "1.5 eV": 23, "2 eV": 20, "3 eV": 26, "5 eV": 6.0}, "colour_CIELAB": {"L*": 77, "a*": 1, "b*": -2, "C*": 3}, "sunlight_absorbed_by_an_opaque_piece_percent": 41, "daylight_through_a_10_nm_film_percent": 22, "width_of_hyperbolic_range_eV": 0.0, "absorption_of_a_small_sphere_in_water_um2_per_um3": {"400 to 700 nm": 11, "700 to 1350 nm": 5.9}, "mean_interband_ε2_from_800_to_2500_nm": 21}, "structure": {"cell": {"a": 9.37, "b": 4.005, "c": 6.396, "beta": 130.16}, "sites": [["Mg", "4i", 0.0557, 0, 0.2954], ["Cu", "4i", 0.3253, 0, 0.891], ["Si", "4i", 0.3446, 0, 0.2885]], "relaxed_in": "r²SCAN", "starting_structure": "a calculated one from the Alexandria database"}, "ground_state": {"method": "r²SCAN", "program": "dft", "energy_above_hull_meV_per_atom": 82, "magnetic_order": "none"}, "notes_on_the_results": {"notes": ["The free electrons' plasma energy is 5.68 eV (6.1 along b, 5.9 nearly perpendicular to the ab plane and 5.0 at 9° from a). The plasmon is given for light polarised in the direction in which the crystal conducts best. That polarisation's ε₁ first rises through zero at 1.79 eV, but with an ε₂ of 13 that is too damped to count as a plasmon. The lowest zero that is sharp, or has little loss, is the plasmon at 15.94 eV.", "Up to 8 eV, the mean ε₂ of the transitions between bands has local peaks of 25 at 1.4 eV and 27 at 2.9 eV. For light polarised in the direction in which the crystal conducts best, the ε₂ of the transitions between bands is already over 1 at 0.3 eV, the lowest energy that is looked at, so no onset is given. A clear window, in which it stays under 1 just above the plasmon, is looked for only where the plasmon lies under 5 eV.", "At 633 nm, by axis, ε is −3.7 + 23i at 59° from c, 3.4 + 13i along b and 6.0 + 27i at 18° from a. Depending on the polarisation, the reflectance runs from 43 to 58%, a contrast of 16 points by the unrounded values.", "The absorption of a small sphere of it in water has no strong, clear peak between 0.5 and 5 eV, but rises to 80 μm² per μm³ by 5 eV. The sphere's plasmon needs ε₁ near −3.5 and a small ε₂.", "From 0.98 eV to 2.95 eV, ε₁ is negative for one polarisation and positive for another. But to count as hyperbolic it has to be larger in size than ε₂ in both, and no such range is 0.05 eV wide. Within that stretch it comes nearest at 1.49 eV, where ε is −8.0 + 17i along b and 8.0 + 17i at 24° from a.", "The remaining notes are on the crystal's structure and ground state.", "Another structure of this formula, one from Alexandria in space group P4/nmm, lies 43 meV per atom below the crystal."]}, "run_times": {"this_property": ["r²SCAN single point with independent-particle optics (6 atoms, 672 k-points, 336-point k-mesh for the optics, 63 bands, k·p interpolation between the k-points): 2.3 min on 4 vCPUs (Intel Xeon)."]}}